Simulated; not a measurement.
{"formula": "Ti4Ta2Nb2Mo", "space_group": "P-1", "property": "plasma frequency and Fermi velocity", "method": {"name": "r²SCAN", "program": "The DFT code and BoltzTraP2 26.3.1", "known_error": "In our tests on 28 metals, its plasma frequencies missed the measured ones by 13% in the median and were mostly too high, most of all in the magnets Fe and FeSn, at 1.7 and 2.6 times the measured."}, "notes": ["BoltzTraP2 interpolated the bands from 15626 irreducible k-points. The sums over the Fermi surface are at 300 K, without spin–orbit coupling. The plasma frequency is Drude's, unscreened. All electrons are taken to have one mean free path λ, which isn't calculated. Correlations that make electrons heavier are left out."], "structure": {"cell": {"a": 5.392, "b": 5.384, "c": 5.42, "alpha": 95.28, "beta": 94.31, "gamma": 94.32}, "sites": [["Ti", "2i", 0.2201, 0.5877, 0.8942], ["Ti", "2i", 0.4175, 0.1034, 0.7762], ["Ta", "2i", 0.1037, 0.7745, 0.4214], ["Nb", "2i", 0.3287, 0.3304, 0.327], ["Mo", "1a", 0, 0, 0]], "relaxed_in": "r²SCAN", "starting_structure": "a calculated one from the Alexandria database"}, "values": {"plasma_frequency_eV": 3.88, "rms_fermi_velocity_1e5_m_per_s": 2.82, "resistivity_times_mean_free_path_1e-16_ohm_m2": 10.0, "lowest_plasma_frequency_eV": 3.6, "highest_plasma_frequency_eV": 4.31, "resistivity_times_mean_free_path_along_best_axis_1e-16_ohm_m2": 8.21, "resistivity_times_mean_free_path_along_worst_axis_1e-16_ohm_m2": 11.6}, "ground_state": {"method": "r²SCAN", "program": "dft", "energy_above_hull_meV_per_atom": 43, "magnetic_order": "none"}, "notes_on_the_results": {"notes": ["The plasma frequency is 4.31 eV at 6° from [111], 3.69 at 12° from [11−1] and 3.60 at 5° from [1−10], with a root mean square of 3.88. On their own k-mesh, these sums have 1.26 states per eV and atom at the Fermi level.", "The resistivity times λ is 8.21 × 10⁻¹⁶ Ω m² at 7° from [111], 10.9 at 10° from [11−1] and 11.6 at 4° from [1−10], with a harmonic mean of 10.0."]}, "run_times": {"this_property": ["r²SCAN single point with band energies, 23 runs (9 atoms, 320 k-points): from 16 s (bands at 271 k-points) to 41 s (bands at 1,420 k-points) on 16 vCPUs (AMD EPYC), summing to 11 min.", "BoltzTraP2, band interpolation and Boltzmann transport, 3 runs (9 atoms): from 4 s (9 bands, 271 irreducible k-points) to 23 s (10 bands, 1,982 irreducible k-points) on 4 vCPUs (AMD EPYC), summing to 33 s.", "BoltzTraP2, band interpolation and Boltzmann transport, 2 runs (9 atoms, 10 bands): 55 s (5,380 irreducible k-points) and 14 min (15,626 irreducible k-points) on 32 vCPUs (Intel Xeon).", "Together these used 11 vCPU-hours."]}}